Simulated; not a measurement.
{"formula": "Mg30CrTiO32", "space_group": "P4/mmm", "property": "relaxed structure and formation energy", "method": {"name": "r²SCAN+U (U = 1 eV on Cr and 1.4 eV on Ti)", "program": "dft", "known_error": "On oxides and halides with a U in our tests, it missed measured formation enthalpies by 0.03 eV per atom and volumes by 1% on average. Its competing phases and elements may have used any of our builds. Put on one zero, their energies agreed within 0.13 meV per atom in nine of ten, but about one magnetic run in fifty ended in another state."}, "notes": ["A learned potential took the relaxation's first steps, and DFT finished it. No distortion of lower symmetry was looked for, except any that an order of spins or orbitals brings, so the crystal may be unstable against one.", "The hull is built from a list of measured and predicted phases of these elements, in the same method. Most of those were relaxed by a learned potential and then loosely by DFT, which in a few left the potential's cell as it was.", "The energies of the metals with a U, and of O₂, F₂ and Cl₂, each have a shift that is fitted to measured formation enthalpies.", "A label such as Mg1 counts that element's sites, in the structure's order.", "The formation energy is relative to hcp Mg, Cr's fitted energy, Ti's fitted energy and O₂'s fitted energy.", "In our tests on oxides, the gap in r²SCAN with a U missed measured ones by 0.5 eV on average, and was about as often too wide as too narrow.", "r²SCAN+U can choose the wrong magnetic order, or give one to a crystal that really has none."], "caution": "Some of these results are doubtful; see the notes after them.", "structure": {"cell": {"a": 8.418, "c": 8.496}, "sites": [["Mg", "1a", 0, 0, 0], ["Mg", "1c", 0.5, 0.5, 0], ["Mg", "2e", 0, 0.5, 0.5], ["Mg", "2f", 0, 0.5, 0], ["Mg", "4j", 0.25, 0.25, 0], ["Mg", "4k", 0.2493, 0.2493, 0.5], ["Mg", "8s", 0.249, 0, 0.2477], ["Mg", "8t", 0.2486, 0.5, 0.2486], ["Cr", "1b", 0, 0, 0.5], ["Ti", "1d", 0.5, 0.5, 0.5], ["O", "2g", 0, 0, 0.2343], ["O", "2h", 0.5, 0.5, 0.2434], ["O", "4i", 0, 0.5, 0.2499], ["O", "4l", 0.2527, 0, 0], ["O", "4m", 0.2491, 0, 0.5], ["O", "4n", 0.2496, 0.5, 0], ["O", "4o", 0.2427, 0.5, 0.5], ["O", "8r", 0.25, 0.25, 0.2506]], "relaxed_in": "r²SCAN+U (U = 1 eV on Cr and 1.4 eV on Ti)", "before_relaxation": {"source": "a calculated one from the Materials Project", "space_group": "P4/mmm", "cell": {"a": 8.515, "c": 8.596}, "sites": [["Mg", "1a", 0, 0, 0], ["Mg", "1c", 0.5, 0.5, 0], ["Mg", "2e", 0, 0.5, 0.5], ["Mg", "2f", 0, 0.5, 0], ["Mg", "4j", 0.2499, 0.2499, 0], ["Mg", "4k", 0.2492, 0.2492, 0.5], ["Mg", "8s", 0.2498, 0, 0.2483], ["Mg", "8t", 0.2503, 0.5, 0.2489], ["Cr", "1b", 0, 0, 0.5], ["Ti", "1d", 0.5, 0.5, 0.5], ["O", "2g", 0, 0, 0.2375], ["O", "2h", 0.5, 0.5, 0.2411], ["O", "4i", 0, 0.5, 0.2501], ["O", "4l", 0.2517, 0, 0], ["O", "4m", 0.2528, 0, 0.5], ["O", "4n", 0.2492, 0.5, 0], ["O", "4o", 0.247, 0.5, 0.5], ["O", "8r", 0.2503, 0.2503, 0.2511]]}}, "values": {"formation_energy_eV_per_atom": -2.971, "energy_above_hull_meV_per_atom": 44, "band_gap_eV": 1.52, "density_g_per_cm3": 3.7, "volume_Å3_per_atom": 9.41, "magnetic_order": "ferrimagnetic", "kind_of_order_is_decided_in_this_method": false, "net_moment_μB_per_formula_unit": 2.0, "dimensions_of_bonding": 3, "is_polar": false, "nearest_neighbours_Å": {"Mg–O": 1.99, "Cr–O": 2.1, "Ti–O": 2.17}, "neighbours": {"Mg1, Mg2, Mg3 and Mg4": "6 O at 1.99 to 2.13 Å [MgO₆ octahedron]", "Mg5, Mg6, Mg7 and Mg8": "6 O at 2.09 to 2.14 Å [MgO₆ octahedron]", "Cr": "6 O (4 at 2.10 and 2 at 2.26 Å) [CrO₆ octahedron]", "Ti": "6 O (4 at 2.17 and 2 at 2.18 Å) [TiO₆ octahedron]", "O1": "5 Mg (1 at 1.99 and 4 at 2.10 Å) and 1 Cr at 2.26 Å", "O2 and O7": "5 Mg at 2.04 to 2.14 Å and 1 Ti at 2.17 to 2.18 Å", "O3, O4, O6 and O8": "6 Mg at 2.08 to 2.13 Å", "O5": "1 Cr at 2.10 Å and 5 Mg (2 at 2.10, 1 at 2.11 and 2 at 2.14 Å)"}, "shortest_distances_of_other_pairs_Å": {"Mg–Mg": 2.97, "Mg–Cr": 2.97, "Mg–Ti": 2.98}, "lowest_mixture_of_other_formulas": [{"formula": "MgO", "space_group": "Fm-3m", "share_of_atoms": 0.906, "formation_energy_eV_per_atom": -3.047, "structure_is_from": "the Materials Project"}, {"formula": "MgTiO3", "space_group": "R-3", "share_of_atoms": 0.078, "formation_energy_eV_per_atom": -3.251, "structure_is_from": "the Materials Project"}, {"formula": "Cr", "share_of_atoms": 0.016}], "energy_above_that_mixture_meV_per_atom": 44}, "notes_on_the_results": {"notes": ["Through its 6 O, each Mg shares edges with 10 to 12 Mg, 0 to 1 Cr and 0 to 1 Ti, and corners with 2 to 6 Mg (Mg–O–Mg 174 to 180°), 0 to 2 Cr and 0 to 2 Ti. Through its 6 O, Cr shares edges with 12 Mg, and corners with 6 Mg. Through its 6 O, Ti shares edges with 12 Mg, and corners with 6 Mg.", "No other structure of this formula was found to lie lower.", "The lowest calculated mixture of competing phases rests on the fitted energy of Cr, with which that metal's compounds are usually off by 0.1 eV for each of its atoms, and seldom by over 0.3. Alloys and other metal-rich compounds of Cr are left out in r²SCAN+U, and one of them might lower the mixture.", "The magnetic order is undecided, since the lowest states are too close to rank with confidence.", "Occupations of the d shells' natural orbitals, out of 1 for each spin, with U = 1 eV on Cr and 1.4 eV on Ti: Cr, majority 1.00 × 3, 0.98, 0.23 and minority 0.16, 0.12, 0.07, 0.06 × 2; Ti, majority 0.98 × 2, 0.15 × 2, 0.07 and minority 0.14 × 2, 0.07, 0.06 × 2.", "The electrons with a U may settle in several states, and this is the lowest that a search found in this cell. The orbitals with a U have less symmetry than the starting structure, and the atoms were free to follow.", "Whether the band gap is direct is left open, since the calculated cell is nearly 32 copies of a smaller one, whose bands it folds together."]}, "run_times": {"relaxation_and_ground_state": ["The learned potential PET-OMat, first guess at the structure, which DFT may not use (64 atoms): 7 s on 4 vCPUs (AMD EPYC).", "r²SCAN+U single point, 12 runs (spin-polarised): from 9 s (64 atoms, 3×3×3 k-mesh) to 76 s (128 atoms, 9 k-points, light settings) on 16 vCPUs, summing to 7.0 min.", "r²SCAN+U search for the lowest filling of the orbitals (64 atoms, 4 k-points, spin-polarised, light settings): 9.2 min on 16 vCPUs (Intel Xeon).", "r²SCAN+U search for the lowest filling of the orbitals (64 atoms, 4 k-points, spin-polarised, light settings): 75 s on 4 vCPUs (Intel Xeon).", "r²SCAN+U relaxation, 5 runs (spin-polarised): from 2.2 min (64 atoms, 96 k-points, 2 steps) to 5.5 min (128 atoms, 48 k-points, 5 steps) on 16 vCPUs (Intel Xeon), summing to 17 min.", "r²SCAN+U single point with band energies, 2 runs (64 atoms, 96 k-points, spin-polarised): 2.6 min (bands at 61 k-points) and 2.7 min (bands at 48 k-points) on 16 vCPUs (Intel Xeon).", "Together these used 10 vCPU-hours."]}}